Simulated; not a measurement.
{"formula": "Na4MoO5", "space_group": "P-1", "property": "orbital make-up of the electronic states", "method": {"name": "r²SCAN, with Löwdin's projections of the states", "program": "our DFT code", "known_error": "In our tests on 61 crystals, our DFT code and VASP agreed within 0.05 eV on a centre and 1 point on a share nine times in ten, but another choice of orbitals often changes a share by 10 to 60% of itself, and typically moves a centre by 0.1 eV, or by 0.3 for an early metal's d and 0.7 for a metal's p."}, "notes": ["Our DFT code projects the states on free atoms' orbitals, made orthogonal by Löwdin's method, and our own script averages over energy, so counts and shares are approximate.", "A shell's centre is the mean energy of the middle 80% of its filled states, over all its element's atoms, and its marks are the means around their 10% and 90% points. Its count includes its share of the bonds, so a formally empty shell has one too.", "What a shell has below the lowest energy that is counted, as in the 2s bands of N, O and F, is left out, so its count can be short.", "Energies are from the valence-band top, and states are counted down to −12 eV. A shell may have gaps between its marks, so its centre is a mean and needn't be a level. Weight in a distant band can pull a mark far out, and the centre too.", "The shares of the highest filled and the lowest empty state are means over any states that are degenerate with them. Those within 0.3 eV can differ, since a flatter band nearby can outweigh that state.", "The rest of the states lies in shells that aren't named, such as most elements' outer s, or in no orbital, as between the atoms. Most metals' empty p shells aren't projected on, so their neighbours' counts and shares take in part of that weight.", "The remaining notes are on the crystal's structure and ground state.", "In a wide-gap oxide of Ti, V, Nb, Ta, Mo or W, the gap in r²SCAN is typically 0 to 15% below the measured edge of absorption, by our tests."], "structure": {"cell": {"a": 5.617, "b": 9.912, "c": 9.935, "alpha": 113.28, "beta": 96.46, "gamma": 96.24}, "sites": [["Na", "1a", 0, 0, 0], ["Na", "1h", 0.5, 0.5, 0.5], ["Na", "2i", -0.0023, 0.6017, 0.4012], ["Na", "2i", 0.0153, 0.805, 0.1949], ["Na", "2i", 0.2188, 0.5484, 0.9339], ["Na", "2i", 0.2428, 0.946, 0.5375], ["Na", "2i", 0.2635, 0.3558, 0.1576], ["Na", "2i", 0.2817, 0.1521, 0.3589], ["Na", "2i", 0.4916, 0.8967, 0.0895], ["Mo", "2i", 0.2158, 0.785, 0.7523], ["Mo", "2i", 0.4796, 0.2998, 0.7377], ["O", "2i", 0.0608, 0.3555, 0.3499], ["O", "2i", 0.1168, 0.9589, 0.7729], ["O", "2i", 0.1379, 0.7716, 0.9303], ["O", "2i", 0.1933, 0.602, 0.1909], ["O", "2i", 0.1969, 0.1899, 0.5969], ["O", "2i", 0.3355, 0.729, 0.574], ["O", "2i", 0.3771, 0.3222, 0.9094], ["O", "2i", 0.3996, 0.883, 0.3179], ["O", "2i", 0.4048, 0.4672, 0.7119], ["O", "2i", 0.4568, 0.1513, 0.1495]], "relaxed_in": "r²SCAN", "starting_structure": "a measured one from the Crystallography Open Database"}, "values": {"filled_shells": {"Mo 4d": {"electrons_per_atom": 3.4, "centre_eV": -4.16, "lower_mark_eV": -4.6, "upper_mark_eV": -3.4}, "O 2p": {"electrons_per_atom": 5.0, "centre_eV": -2.06, "lower_mark_eV": -4.3, "upper_mark_eV": -0.5}}, "shares_within_0.3_eV_of_the_valence_band_top_percent": {"O 2p": 99, "the rest": 1}, "shares_within_0.3_eV_of_the_conduction_band_bottom_percent": {"Mo 4d": 58, "O 2p": 32, "the rest": 10}, "shares_of_the_highest_filled_state_percent": {"O 2p": 99, "the rest": 1}, "shares_of_the_lowest_empty_state_percent": {"Mo 4d": 59, "O 2p": 29, "the rest": 13}}, "ground_state": {"method": "r²SCAN", "program": "our DFT code", "energy_above_hull_meV_per_atom": 0, "magnetic_order": "none"}, "run_times": {"this_property": ["Our DFT code, r²SCAN single point with density of states (40 atoms, 45 k-points, 490-point k-mesh for the density of states): 2.8 min on 16 vCPUs (AMD EPYC)."]}}